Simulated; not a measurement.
{"formula": "C4H16Cl6N2Ti", "space_group": "Pnnm", "property": "Bader charges", "method": {"name": "r²SCAN+rVV10, with Bader's analysis of the density", "program": "our DFT code", "known_error": "In our tests on over 100 crystals, our DFT code's and VASP's mean charges of an element differed by 0.01 e in the median, and by about 0.3 e at most, in perchlorates, where our DFT code's match a calculation with all the electrons."}, "notes": ["Sites are numbered by element in the order of the structure's list, and are given only where an element's atoms differ by 0.05 e or more.", "A Bader charge is not an oxidation state: in a salt it's usually smaller, and in an alloy it also counts how the atoms share the space.", "Our own script averages the atoms' charges, and gives any maximum of the density on a bond between two like atoms of a non-metal or metalloid to those atoms.", "The remaining notes are on the crystal's structure and ground state.", "In a crystal of molecules, the gap in r²SCAN+rVV10 was typically 35 to 45% narrower than by G₀W₀ in our tests."], "values": {"mean_charges_e": {"N": -1.1, "H": 0.17, "Ti": 2.12, "C": 0.27, "Cl": -0.63}, "charges_of_unlike_sites_e": {"H1": 0.08, "H2": 0.09, "H3": 0.07, "H4": 0.08, "H5": 0.47}, "mean_basin_volumes_Å3": {"N": 10.2, "H": 5.4, "Ti": 8.2, "C": 9.7, "Cl": 31.3}}, "structure": {"cell": {"a": 7.136, "b": 14.124, "c": 6.953}, "sites": [["N", "4g", 0.3215, 0.3654, 0], ["H", "4g", 0.0555, 0.4291, 0], ["H", "4g", 0.4339, 0.7168, 0], ["H", "8h", 0.0715, 0.32, 0.1283], ["H", "8h", 0.1284, 0.7333, 0.3725], ["H", "8h", 0.136, 0.9039, 0.3824], ["Ti", "2a", 0, 0, 0], ["C", "4g", 0.1144, 0.3583, 0], ["C", "4g", 0.4157, 0.272, 0], ["Cl", "4g", 0.1734, 0.8584, 0], ["Cl", "8h", 0.1973, 0.0618, 0.2397]], "relaxed_in": "r²SCAN+rVV10", "starting_structure": "a measured one from the Crystallography Open Database"}, "ground_state": {"method": "r²SCAN+rVV10", "program": "our DFT code", "energy_above_hull_meV_per_atom": 60, "magnetic_order": "none"}, "notes_on_the_results": {"notes": ["The basins leave out 2% of the cell, where the density is under 0.001 electrons per bohr³."]}, "run_times": {"this_property": ["Our DFT code, r²SCAN+rVV10 single point with Bader charges (58 atoms, 64 k-points): 27 s on 16 vCPUs (AMD EPYC)."]}}